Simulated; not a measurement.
{"formula": "Mg2Rh5PdB2", "space_group": "P4/mbm", "property": "Bader charges", "method": {"name": "r²SCAN, with Bader's analysis of the density", "program": "our DFT code", "known_error": "In our tests on over 100 crystals, our DFT code's and VASP's mean charges of an element differed by 0.01 e in the median, and by about 0.3 e at most, in perchlorates, where our DFT code's match a calculation with all the electrons."}, "notes": ["A Bader charge is not an oxidation state: in a salt it's usually smaller, and in an alloy it also counts how the atoms share the space.", "Our own script averages the atoms' charges, and gives any maximum of the density on a bond between two like atoms of a non-metal or metalloid to those atoms.", "Electrons between the atoms, as in an electride, count as an atom's unless the density has a maximum there."], "structure": {"cell": {"a": 9.532, "c": 2.888}, "sites": [["Mg", "4g", 0.1778, 0.6778, 0], ["Rh", "2c", 0, 0.5, 0.5], ["Rh", "8j", 0.0707, 0.2242, 0.5], ["Pd", "2a", 0, 0, 0], ["B", "4g", 0.3759, 0.8759, 0]], "relaxed_in": "r²SCAN", "starting_structure": "a calculated one from the Alexandria database"}, "values": {"mean_charges_e": {"Mg": 1.63, "Rh": -0.61, "Pd": -0.3, "B": 0.06}, "mean_basin_volumes_Å3": {"Mg": 5.5, "Rh": 18.1, "Pd": 15.7, "B": 7.0}}, "ground_state": {"method": "r²SCAN", "program": "our DFT code", "energy_above_hull_meV_per_atom": 33, "magnetic_order": "none"}, "run_times": {"this_property": ["Our DFT code, r²SCAN single point with Bader charges (20 atoms, 324 k-points): 21 s on 16 vCPUs (AMD EPYC)."]}}